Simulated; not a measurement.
{"formula": "Tl2CdGeSe4", "space_group": "I-42m", "property": "band gap", "method": {"name": "HSE06, without phonons or spin–orbit coupling, but for the values that name the coupling", "program": "dft", "known_error": "In our tests on 56 compounds of Tl, Pb or Bi, HSE06 without spin–orbit coupling missed the measured gap by 0.5 eV on average, and was usually too wide."}, "notes": ["The change that spin–orbit coupling makes to the gap is from HSE06 made self-consistent with it.", "In our tests on 16 gaps under 4 eV, HSE06 with the coupling was 0.2 eV narrower than measured on average, and it can be 1 eV narrower in an ionic crystal.", "Coordinates of k are in the reciprocal axes of the conventional cell."], "values": {"band_gap_eV": 1.12, "gap_type": "direct", "valence_top_at": "zone-boundary point k = (1, 0, 0)", "conduction_bottom_at": "zone-boundary point k = (1, 0, 0)", "least_direct_gap_eV": 1.12, "band_gap_with_spin_orbit_eV": 0.9, "least_direct_gap_with_spin_orbit_eV": 0.9}, "measured": ["Measured: band gap 1.71 eV (tetragonal).", "Measured: band gap 1.52 eV (polycrystal, 300 K, optical absorption)."], "structure": {"cell": {"a": 7.993, "c": 6.744}, "sites": [["Tl", "4c", 0, 0.5, 0], ["Cd", "2a", 0, 0, 0], ["Ge", "2b", 0, 0, 0.5], ["Se", "8i", 0.1664, 0.1664, 0.283]], "relaxed_in": "r²SCAN+rVV10", "starting_structure": "a calculated one, made by putting other elements into a structure from the Materials Project or the Crystallography Open Database and relaxing it with the learned potential PET-OMat"}, "ground_state": {"method": "r²SCAN+rVV10", "program": "dft", "energy_above_hull_meV_per_atom": 0, "band_gap_eV": 0.92, "band_gap_with_spin_orbit_eV": 0.69, "magnetic_order": "none"}, "run_times": {"this_property": ["HSE06 single point with band energies, 2 runs (8 atoms): 15 s (3×3×3 k-mesh, bands at 1 k-point) and 57 s (4×4×4 k-mesh, bands at 2 k-points) on 16 vCPUs (Intel Xeon).", "HSE06+SOC single point with band energies (8 atoms, 3×3×3 k-mesh, bands at 1 k-point): 1.7 min on 16 vCPUs (Intel Xeon).", "Together these used 46 vCPU-minutes."]}}